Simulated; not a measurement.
{"step": "N2* → 2 N*", "face": "δ-Ni₂Si(100)", "about": "Part of a network of reactions for the thermal atomic layer deposition of Ni2Si on itself. The slab was cut from the crystal at rev-vdW-DF2's lattice (a = 5.016, b = 3.715, c = 7.040 Å), and is 6.9 Å thick, with its lowest 44% of atoms held and Ni outermost. In rev-vdW-DF2 it had the lowest surface energy, by only 1 to 3%, of 57 endings of 9 low-index faces that aren't polar, each in its smallest cell, at chemical potentials midway between those of the film's equilibria with its two neighbouring solids. In rev-vdW-DF2's tests of this slab with Cl, CO and an adatom, a finer k-mesh than the energies' moved an energy of adsorption by up to 0.007 eV (0.5%), a wider cell (where the site was the same) by 0.009 eV (0.7%), and more held layers by 0.07 eV (5.0%), where the percentages are of those energies' mean size. The film is taken to be this form of the crystal, though it may grow in another, or be amorphous.", "method": "Plane-wave PAW DFT in our DFT code. rev-vdW-DF2 made the structures and vibrations, from starts that learned potentials proposed, and r²SCAN+rVV10, optB88-vdW and RPBE are single points on those structures. optB88-vdW is close kin to rev-vdW-DF2, so their agreement shows little, and RPBE has no dispersion, so it binds large fragments too weakly. A star marks what is adsorbed. Each fragment is alone in its cell on a clean face, where a film that grows is crowded and rough. Energies are electronic, with no zero-point energy unless they say so. The slab is Ni48Si24, with its lowest 32 atoms held, in a cell of 1.05 nm² by 22.5 Å, with a dipole correction. Its k-mesh is 2×2 shifted for structures and 3×3 for energies, which are extrapolated from a Gaussian smearing of 0.2 eV. Each energy had a search for lower electronic states. rev-vdW-DF2's also tested for a magnet, and the other methods have spin only where it found one. Wavenumbers are with the slab held still, so by the reduced mass the stretch of a bond to one of its atoms is too low, by up to about half where that atom is much the lighter. Reactants and products are each at their lowest found, and apart, from runs that aren't among those timed here. Free molecules and solids were relaxed in rev-vdW-DF2 too, in cells and meshes of their own, and each method has one cutoff for them and the slab. Atoms count as bonded within 1.22 times the sum of their covalent radii plus 0.1 Å, and hollows of different stacking aren't told apart.", "search": "The learned potential PET-MAD began 18 scans and 40 guesses with the bonds half made, and refined the lowest, which it also tried at 24 other places. Another learned potential climbed from 32 copies of the lowest tops. DFT tried 2 of the lowest paths, and a lower one may exist. Moves between sites and conformers are taken to be faster than the step. One calculator jumped between all these structures, which is the likely cause of any warning on its trajectory's energy.", "known_errors": ["Against 15 barriers of small molecules on Ru, Rh, Ir and NiAl, derived from measurements (three are those of functionals that match molecular beams, one of them RPBE), the mean absolute error was 0.41 eV (46% of the mean size) in rev-vdW-DF2, 0.50 (55%) in r²SCAN+rVV10, 0.35 (39%) in optB88-vdW and 0.16 (18%) in RPBE. On average rev-vdW-DF2 put the 7 from the gas 0.56 eV (77%) too low, the 5 splittings on the surface 0.29 eV (31%) too low and the 3 recombinations 0.28 eV (22%) too high. In rev-vdW-DF2, 29 differences between them of over 0.2 eV (0.87 on average) were 58% off, and 86% had the right sign. So rev-vdW-DF2 missed our pass mark (0.2 eV and 25%, with differences under 50% off and 85% right in sign). RPBE met it. Trends between faces are barely tested. No measured case had a halogen, a precursor or a large ligand, or was on Mo or a silicide.", "A random 162 steps were searched again on PET-MAD alone, about three times as hard and from another seed. In rev-vdW-DF2 its top was over 0.1 eV lower (about 14% of a typical barrier) in 24, and that much higher in 11. Only 10 of the lower ones were converged saddles that lead to the products, and those were at most 0.5 eV lower.", "As a test of the program alone, VASP made r²SCAN+rVV10 single points on the same structures for 1099 steps of smaller fragments without spin. Its barriers differed from our DFT code's by a mean 0.004 eV (0.6% of their mean size), and by at most 0.03."], "outcome": "The top is a saddle that was converged on DFT's forces, with a negative curvature along its mode. DFT relaxations from its two sides gave the structures before and after it. Those could stop at 0.05 eV/Å, so either may be a shelf and no true minimum.", "top_above_the_reactants_eV": {"rev-vdW-DF2": 2.52, "r²SCAN+rVV10": 2.54, "optB88-vdW": 2.55, "RPBE": 3.07, "range": "0.55 eV, 21% of their mean size (0.03 eV without RPBE)"}, "top_above_the_free_molecule_eV": {"rev-vdW-DF2": 1.62, "r²SCAN+rVV10": 1.52, "optB88-vdW": 1.67, "RPBE": 2.52, "range": "1.00 eV, 55% of their mean size (0.15 eV without RPBE)", "signs": "agree"}, "reaction_energy_eV": {"rev-vdW-DF2": 1.05, "r²SCAN+rVV10": 0.86, "optB88-vdW": 1.13, "RPBE": 1.67, "range": "0.81 eV, 69% of their mean size (0.27 eV without RPBE)", "signs": "agree"}, "rates": {"about": "By transition-state theory, at kT/h over the highest in free energy of the top and the two sides, with no tunnelling, diffusion or count of equivalent paths. Where two fragments meet, a constant is per site, and is to be multiplied by both coverages. The adsorbate's atoms vibrate harmonically on a rigid slab, with imaginary modes and those under 50 cm⁻¹ raised to that, which understates the entropy of what is loosely bound.", "°C": [200, 300, 400], "forward": {"rev-vdW-DF2_zero_point_change_to_the_top_eV": -0.05, "rev-vdW-DF2_prefactor_over_the_top_at_300_°C_per_s": "2.1e+11", "log10_rate_constant_per_s": {"rev-vdW-DF2": [-15.0, -10.4, -7.2], "r²SCAN+rVV10": [-15.1, -10.5, -7.3], "optB88-vdW": [-15.2, -10.6, -7.4], "RPBE": [-20.8, -15.2, -11.3], "range": [5.8, 4.8, 4.1], "range_without_RPBE": [0.2, 0.2, 0.2]}}, "backward": {"rev-vdW-DF2_zero_point_change_to_the_top_eV": -0.02, "rev-vdW-DF2_prefactor_over_the_top_at_300_°C_per_s": "7.9e+12", "log10_rate_constant_per_s": {"rev-vdW-DF2": [-2.6, 0.1, 2.0], "r²SCAN+rVV10": [-4.7, -1.6, 0.6], "optB88-vdW": [-2.0, 0.6, 2.5], "RPBE": [-1.8, 0.8, 2.6], "range": [2.9, 2.4, 2.0], "range_without_RPBE": [2.7, 2.2, 1.9]}}, "from_the_gas": {"about": "Of an ideal gas that is trapped at every collision, and then either leaves or takes this step, on 15 sites a nm².", "collisions_per_site_and_s_at_10_Pa": [15000.0, 14000.0, 13000.0], "log10_chance_per_collision": {"rev-vdW-DF2": [-21.0, -17.9, -15.8], "r²SCAN+rVV10": [-20.0, -17.1, -15.1], "optB88-vdW": [-21.6, -18.4, -16.2], "RPBE": [-30.6, -25.8, -22.5], "range": [10.6, 8.7, 7.4], "range_without_RPBE": [1.6, 1.3, 1.1]}}}, "in_rev-vdW-DF2": {"apart": {"N2*": "N to 1 Ni", "N*": "N to 3 Ni and 1 Si"}, "along_the_path": {"before": {"eV_against_the_top_on_the_structures_mesh": -0.75, "parting_N1–N2_Å": 1.32, "bonded": "N to 2 Ni and 1 Si (×2)"}, "top": {"eV_against_the_top_on_the_structures_mesh": 0.0, "parting_N1–N2_Å": 1.95, "bonded": "N to 2 Ni and 1 Si (×2)"}, "after": {"eV_against_the_top_on_the_structures_mesh": -0.37, "parting_N1–N2_Å": 2.88, "bonded": "N to 2 Ni and 1 Si (×2)"}}, "at_the_top": {"bonds_to_the_slab_Å": {"N1–Si(s)": [1.75], "N1–Ni(s)": [1.81, 2.09], "N2–Si(s)": [1.75], "N2–Ni(s)": [1.81, 2.09]}, "bader_charge_e": -2.35, "bader_charges_e": {"N1": -1.18, "N2": -1.18}, "work_function_eV": {"clean": 4.95, "with_it": 5.3}, "d_band_centre_of_the_bonded_atoms_when_clean_eV": -1.52, "largest_move_of_a_slab_atom_Å": 0.26, "wavenumbers_cm-1": "276i 250 437 516 580 634", "structure_Å": "N1 0.00 0.00 0.53; N2 1.41 -1.34 0.53; Ni(s) 0.99 -0.37 -1.28; Si(s) -1.33 -0.18 -0.60; Ni(s) 0.45 1.69 0.05; Si(s) 1.30 -2.68 -0.60; Ni(s) 3.08 -0.80 0.05"}}, "notes": ["No barrier was sought between the gas and its adsorbed state."], "run_times": ["a search for a fragment's poses with the learned potential PET-MAD (74 atoms): 178 s on 16 vCPUs (AMD EPYC).", "a search for a step's saddles with the learned potential PET-MAD (74 atoms): 248 s on 16 vCPUs (AMD EPYC).", "rev-vdW-DF2 search for a saddle and its ends in our DFT code, with the learned potential PET-MAD choosing the steps (74 atoms): 483 s on 16 vCPUs (Intel Xeon).", "rev-vdW-DF2 relaxation of a slab in our DFT code (72 atoms): 23 s on 16 vCPUs (AMD EPYC).", "rev-vdW-DF2 single point on a slab in our DFT code, with a search for lower electronic states, 3 runs (72 to 74 atoms): 21 to 502 s each on 16 vCPUs (AMD EPYC, Intel Xeon).", "r²SCAN+rVV10 single point on a slab in our DFT code, with a search for lower electronic states, 2 runs (72 to 74 atoms): 89 to 153 s each on 16 vCPUs (AMD EPYC).", "optB88-vdW single point on a slab in our DFT code, with a search for lower electronic states, 2 runs (72 to 74 atoms): 32 to 33 s each on 16 vCPUs (AMD EPYC).", "RPBE single point on a slab in our DFT code, with a search for lower electronic states, 2 runs (72 to 74 atoms): 26 s each on 16 vCPUs (AMD EPYC).", "searches for saddles and their ends with a learned potential, and not DFT (74 atoms): 10 s on one shared H100.", "rev-vdW-DF2 force constants of an adsorbate by finite differences in our DFT code (74 atoms): 173 s on 16 vCPUs (Intel Xeon)."]}